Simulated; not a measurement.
{"formula": "Li2Sc2NiPdPb2", "space_group": "P-4m2", "property": "refractive index and optical absorption", "method": {"name": "r²SCAN by independent particles, moved to HSE06's gap, without excitons, local fields, phonons or spin–orbit coupling", "program": "dft", "known_error": "In our tests on 54 crystals with direct gaps over 1.2 eV, it missed the refractive index measured below the gap by 3% on average, while Abbe numbers were about a quarter too high, and absorption near the edge was often only half the measured."}, "notes": ["If p, d or f levels of Pb form a band edge, spin–orbit coupling mixes them, which can brighten a weak or forbidden transition, though not one that parity forbids, and can shrink the spread between polarisations.", "The onsets share the error of HSE06's gap. In our tests on eight compounds of Cr, Fe, Co or Ni without moments, HSE06's gap was always wider than the measured one, by 0.5 to 2.3 eV, about as much as it lay above plain r²SCAN's.", "The remaining notes are on the crystal's structure and ground state.", "Without spin–orbit coupling, the gap in r²SCAN of a compound of Pb, Bi or Po can be far wider than the real one, as it is in PbTe and Bi₂Te₃."], "structure": {"cell": {"a": 4.576, "c": 6.527}, "sites": [["Li", "1a", 0, 0, 0], ["Li", "1c", 0.5, 0.5, 0.5], ["Sc", "2g", 0, 0.5, 0.2436], ["Ni", "1b", 0.5, 0.5, 0], ["Pd", "1d", 0, 0, 0.5], ["Pb", "2g", 0, 0.5, 0.7599]], "relaxed_in": "r²SCAN", "starting_structure": "a calculated one from the Open Quantum Materials Database"}, "values": {"refractive_index_at_long_wavelengths": 4.73, "electronic_permittivity": 22.4, "refractive_index_at_589_nm": 4.65, "refractive_index_at_589_nm_by_polarisation": {"across c": 4.73, "along c": 4.54}, "birefringence_at_long_wavelengths": 0.031, "birefringence_at_589_nm": 0.185, "abbe_number": null, "onset_of_direct_absorption_at_1_per_μm_eV": 0.85, "onset_above_band_gap_eV": 0.52, "onset_of_direct_absorption_at_10_per_μm_eV": 1.05, "direct_absorption_at_589_nm_per_μm": 53, "efficiency_of_an_ideal_solar_cell_0.5_μm_thick_by_direct_absorption_percent": 4.8}, "ground_state": {"method": "r²SCAN", "program": "dft", "energy_above_hull_meV_per_atom": 3, "magnetic_order": "none"}, "notes_on_the_results": {"notes": ["Every transition is moved up by 0.10 eV, which makes the least direct gap 0.56 eV, as in HSE06. The band gap in HSE06 is 0.33 eV, and without phonons nothing is absorbed between the two.", "The transition across r²SCAN's least direct gap, at Γ, is forbidden or nearly so: its Kane energy 2|p|²/m is under 0.01 eV. The first transition at that point whose mean Kane energy is 1 eV or more lies 1.18 eV higher.", "Some polarisation reaches 1 per μm at 0.83 eV, and at 0.92 eV all of them do, a spread of 0.09 eV. By axis, it is first reached at 0.83 eV across c and 0.92 eV along c.", "Up to 8 eV, the mean ε₂, smoothed by 0.1 eV, has peaks of 23 at 2.2 eV and 22 at 3.7 eV.", "Light of 589 nm lies above the direct gap, so the index there is the real part of a complex one, which we haven't tested and which can change fast with the wavelength. The mean index doesn't rise from 656 nm to 486, where it is 4.77 and 3.40, so it has no Abbe number.", "Sunlight (AM1.5G) offers 68.5 mA/cm² above the band gap of 0.33 eV, of which a film 500 nm thick on a mirror, with no reflection at its front, absorbs 55.3 by direct transitions. With only the radiative loss of a perfect absorber with that gap, a film's efficiency would be 4.8%."]}, "run_times": {"this_property": ["HSE06 single point with band energies, 2 runs (8 atoms, 108 k-points): 26 s (bands at 4 k-points) and 28 s (bands at 3 k-points) on 16 vCPUs (Intel Xeon).", "r²SCAN single point with independent-particle optics (8 atoms, 256 k-points, 95 bands, k·p interpolation between the k-points): 1.9 min on 4 vCPUs (Intel Xeon).", "r²SCAN single point with independent-particle optics (8 atoms, 256 k-points, 1 k-point for the optics, 31 empty bands): 51 s on 4 vCPUs (Intel Xeon).", "Together these used 25 vCPU-minutes."]}}